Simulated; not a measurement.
{"formula": "Y6Bi3As2Te", "space_group": "C2/m", "property": "plasma frequency and Fermi velocity", "method": {"name": "r²SCAN+rVV10", "program": "The DFT code and BoltzTraP2 26.3.1", "known_error": "In our tests on 28 metals, its plasma frequencies missed the measured ones by 13% in the median and were mostly too high, most of all in the magnets Fe and FeSn, at 1.7 and 2.6 times the measured."}, "notes": ["BoltzTraP2 interpolated the bands from 429 irreducible k-points. The sums over the Fermi surface are at 300 K, without spin–orbit coupling. The plasma frequency is Drude's, unscreened. All electrons are taken to have one mean free path λ, which isn't calculated. Correlations that make electrons heavier are left out."], "values": {"plasma_frequency_eV": 2.91, "rms_fermi_velocity_1e5_m_per_s": 6.81, "resistivity_times_mean_free_path_1e-16_ohm_m2": 40.5, "lowest_plasma_frequency_eV": 2.6, "highest_plasma_frequency_eV": 3.14, "resistivity_times_mean_free_path_along_best_axis_1e-16_ohm_m2": 35.3, "resistivity_times_mean_free_path_along_worst_axis_1e-16_ohm_m2": 50.0}, "structure": {"cell": {"a": 18.825, "b": 4.302, "c": 8.656, "beta": 103.34}, "sites": [["Y", "4i", 0.1714, 0, 0.6024], ["Y", "4i", 0.1725, 0, 0.0721], ["Y", "4i", 0.491, 0, 0.2419], ["Bi", "2a", 0, 0, 0], ["Bi", "4i", 0.3381, 0, 0.6673], ["As", "4i", 0.332, 0, 0.1656], ["Te", "2c", 0, 0, 0.5]], "relaxed_in": "r²SCAN+rVV10", "starting_structure": "a calculated one from the Alexandria database"}, "ground_state": {"method": "r²SCAN+rVV10", "program": "dft", "energy_above_hull_meV_per_atom": 35, "magnetic_order": "none"}, "notes_on_the_results": {"notes": ["The plasma frequency is 3.14 eV along b, 2.95 at 2° from the normal to the ab plane and 2.60 at 2° from a, with a root mean square of 2.91. On their own k-mesh, these sums have 0.20 states per eV and atom at the Fermi level.", "The resistivity times λ is 35.3 × 10⁻¹⁶ Ω m² along b, 38.9 at 5° from the normal to the ab plane and 50.0 at 5° from a, with a harmonic mean of 40.5."]}, "run_times": {"this_property": ["r²SCAN+rVV10 single point with band energies, 5 runs (12 atoms, 135 k-points): from 14 s (bands at 69 k-points) to 28 s (bands at 320 k-points) on 16 vCPUs (AMD EPYC), summing to 1.8 min.", "BoltzTraP2, band interpolation and Boltzmann transport, 3 runs (12 atoms, 5 bands): from 5 s (69 irreducible k-points) to 5 s (429 irreducible k-points) on 4 vCPUs (AMD EPYC), summing to 15 s.", "Together these used 29 vCPU-minutes."]}}